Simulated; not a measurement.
{"formula": "Rb5CuO2Te", "space_group": "P4/mmm", "property": "Bader charges", "method": {"name": "r²SCAN+rVV10, with Bader's analysis of the density", "program": "our DFT code", "known_error": "In our tests on over 100 crystals, our DFT code's and VASP's mean charges of an element differed by 0.01 e in the median, and by about 0.3 e at most, in perchlorates, where our DFT code's match a calculation with all the electrons."}, "notes": ["A Bader charge is not an oxidation state: in a salt it's usually smaller, and in an alloy it also counts how the atoms share the space.", "Our own script averages the atoms' charges, and gives any maximum of the density on a bond between two like atoms of a non-metal or metalloid to those atoms.", "The values leave out spin–orbit coupling.", "The remaining notes are on the crystal's structure and ground state.", "r²SCAN+rVV10 puts Cu's and Ag's filled d levels too high, so such a compound's gap is typically 0.6 to 1.1 eV too narrow, and can close."], "values": {"mean_charges_e": {"Rb": 0.77, "Cu": 0.29, "O": -1.33, "Te": -1.48}, "mean_basin_volumes_Å3": {"Rb": 29.3, "Cu": 28.7, "O": 17.8, "Te": 61.7}}, "structure": {"cell": {"a": 5.614, "c": 9.153}, "sites": [["Rb", "1a", 0, 0, 0], ["Rb", "4i", 0, 0.5, 0.2701], ["Cu", "1b", 0, 0, 0.5], ["O", "2g", 0, 0, 0.3052], ["Te", "1c", 0.5, 0.5, 0]], "relaxed_in": "r²SCAN+rVV10", "starting_structure": "a calculated one from the Alexandria database"}, "ground_state": {"method": "r²SCAN+rVV10", "program": "our DFT code", "energy_above_hull_meV_per_atom": 0, "magnetic_order": "none"}, "notes_on_the_results": {"notes": ["The basins leave out 5% of the cell, where the density is under 0.001 electrons per bohr³."]}, "run_times": {"this_property": ["Our DFT code, r²SCAN+rVV10 single point with Bader charges (9 atoms, 128 k-points): 24 s on 4 vCPUs (Intel Xeon)."]}}